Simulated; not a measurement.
{"formula": "C13H15NO6", "space_group": "P-1", "property": "effective masses", "method": {"name": "r²SCAN+rVV10 without spin–orbit coupling or phonons, as the bare bands' conductivity masses, averaged over each edge's carriers at 300 K", "program": "The DFT code and BoltzTraP2 26.3.1"}, "notes": ["A carrier's mass is the harmonic mean over directions.", "The distance to the next band is the least at one k-point, among the states within 0.1 eV of the edge.", "A density-of-states mass gives the effective density of states at 300 K, and can lie under the conductivity mass where a band isn't parabolic.", "Values are capped at 50 mₑ. A heavier mass is only rough, and the interpolation's noise can make it far too light.", "Coordinates of k are in the reciprocal axes of the conventional cell.", "The remaining notes are on the crystal's structure and ground state.", "In a crystal of molecules, the gap in r²SCAN+rVV10 was typically 35 to 45% narrower than by G₀W₀ in our tests."], "caution": "Some of these results are doubtful; see the notes after them.", "values": {"electron_mass_mₑ": 17, "electron_masses_by_direction_mₑ": {"along a": 6.4, "at 9° from [01−1]": "over 50", "at 8° from [1−1−1]": "over 50"}, "electron_density_of_states_mass_mₑ": 9.1, "effective_density_of_conduction_states_at_300_K_per_cm3": 6.9e+20, "conduction_bottom_at": "zone-boundary point k = (0, 0, 0.5)", "distance_to_the_next_conduction_band_eV": 0.18, "hole_mass_mₑ": 6.0, "hole_masses_by_direction_mₑ": {"along a": 2.1, "normal to the ac plane": "over 50", "at 13° from c": "over 50"}, "hole_density_of_states_mass_mₑ": 9.1, "effective_density_of_valence_states_at_300_K_per_cm3": 6.9e+20, "valence_top_at": "zone-boundary point k = (0.5, 0.5, 0.5)", "distance_to_the_next_valence_band_eV": 0.0}, "structure": {"cell": {"a": 5.433, "b": 11.339, "c": 11.871, "alpha": 63.13, "beta": 77.48, "gamma": 85.05}, "sites": [["C", "2i", 0.0262, 0.3442, 0.4764], ["C", "2i", 0.1274, 0.3436, 0.3507], ["C", "2i", 0.2223, 0.6522, 0.4833], ["C", "2i", 0.2174, 0.0665, 0.2741], ["C", "2i", 0.2486, 0.1858, 0.0342], ["C", "2i", 0.2822, 0.3283, 0.0119], ["C", "2i", 0.3312, 0.6511, 0.3589], ["C", "2i", 0.3192, 0.9855, 0.3812], ["C", "2i", 0.3224, 0.056, 0.7553], ["C", "2i", 0.3468, 0.0887, 0.1509], ["C", "2i", 0.4235, 0.9736, 0.8627], ["C", "2i", 0.4448, 0.6448, 0.9921], ["C", "2i", 0.4502, 0.0752, 0.6333], ["H", "2i", 0.0176, 0.4074, 0.8939], ["H", "2i", 0.0384, 0.1147, 0.285], ["H", "2i", 0.0472, 0.169, 0.0456], ["H", "2i", 0.1583, 0.341, 0.5345], ["H", "2i", 0.1446, 0.1051, 0.7663], ["H", "2i", 0.1596, 0.3451, 0.089], ["H", "2i", 0.2346, 0.5172, 0.8701], ["H", "2i", 0.2196, 0.9688, 0.477], ["H", "2i", 0.2489, 0.6704, 0.2031], ["H", "2i", 0.3127, 0.4075, 0.8105], ["H", "2i", 0.3524, 0.6453, 0.5434], ["H", "2i", 0.3231, 0.9563, 0.9587], ["H", "2i", 0.349, 0.1761, 0.9483], ["H", "2i", 0.373, 0.138, 0.5489], ["H", "2i", 0.4404, 0.3327, 0.2428], ["O", "2i", -0.0035, 0.3508, 0.2763], ["O", "2i", 0.1738, 0.6885, 0.2788], ["O", "2i", 0.2874, 0.6257, 0.0943], ["O", "2i", 0.3759, 0.332, 0.3292], ["O", "2i", 0.3885, 0.6447, 0.8955], ["O", "2i", 0.4515, 0.3832, 0.666], ["N", "2i", 0.2091, 0.421, 0.8882]], "relaxed_in": "r²SCAN+rVV10", "starting_structure": "a measured one from the Crystallography Open Database"}, "ground_state": {"method": "r²SCAN+rVV10", "program": "dft", "energy_above_hull_meV_per_atom": 164, "magnetic_order": "none"}, "notes_on_the_results": {"notes": ["Electrons, whose edge lies at the zone-boundary point k = (0, 0, 0.5): 6.38 mₑ along a, 52 at 9° from [01−1] and 350 at 8° from [1−1−1], with a harmonic mean of 16.8. Their density-of-states mass, with all bands and valleys, is 9.08 mₑ. At the edge's own wavevector, the next band lies 0.34 eV higher. Among the states within 0.1 eV of the edge, that vertical distance falls to about 0.18 eV.", "Holes, whose edge lies at the zone-boundary point k = (0.5, 0.5, 0.5): 2.06 mₑ along a, 130 normal to the ac plane and 200 at 13° from c, with a harmonic mean of 6.01. Their density-of-states mass, with all bands and valleys, is 9.07 mₑ. At the edge's own wavevector, the next band lies 0.03 eV lower. Among the states within 0.1 eV of the edge, that vertical distance falls to zero.", "HSE06 puts the valence top at zone-boundary point k = (0.5, 0, 0.5), so the holes' masses may differ from these.", "The remaining notes are on the crystal's structure and ground state.", "Its volume ends 6% smaller than in the measured structure from which it began. The calculation leaves out thermal and zero-point expansion."], "on_the_method": {"known_error": "We have no test on crystals of molecules or on bands as narrow as its electrons' and holes', whose masses depend strongly on the functional, and whose real carriers often hop as small polarons."}}, "run_times": {"this_property": ["r²SCAN+rVV10 single point with band energies, 5 runs (70 atoms, 16 k-points): from 10 s (bands at 1 k-point) to 41 s (bands at 320 k-points) on 16 vCPUs, summing to 2.2 min.", "BoltzTraP2, band interpolation and Boltzmann transport (70 atoms, 6 bands, 232 irreducible k-points): 3 s on 4 vCPUs (AMD EPYC).", "Together these used 36 vCPU-minutes."]}}